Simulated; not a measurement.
{"film": "amorphous In–Ga–Zn oxide (In:Ga:Zn = 2:3:1)", "defect": "an oxygen vacancy", "method": "Plane-wave PAW DFT in VASP 6.6.1, with the potentials In_d, Ga_d_GW, Zn, O and H, at 450 eV, in a periodic amorphous cell of about 72 metal atoms, made self-consistent at the one k-point (¼, ¼, ¼). Each run begins with a rough one in PBEsol, which in a charged cell gives a BRMIX warning, as it starts from neutral atoms. Every run is a single point at a structure that r²SCAN relaxed in our DFT code, in a cell that a learned potential had quenched. A defect's structure is a minimum from a search about one site. It needn't be the lowest there, nor its charge the stable one. The cell has one defect for about 100 O, and a uniform background cancels any charge. Its O are matched to the perfect film's by the least movement, which also names any vacant site, and a distance from the defect is from the nearest of that site and its H. The O K edge is the absorption of X-rays by one O's 1s electron, in the dipole approximation, as the mean of three polarisations. The cell is made self-consistent, without spin, with a whole 1s electron or half of one taken from that O and from the cell, in the meta-GGA r²SCAN or LAK. With that density held, the empty levels are found at four special k-points. A line's energy is its level, plus the cost in total energy of the whole hole in the same functional, plus one constant for each method, which puts crystalline ZnO's highest peak at 537.6 eV, the median of seven published spectra, which span 1.1 eV. Lines are Gaussians, 1 eV wide at half height, and there are no vibrations or excitations of a second electron. Everything is for 528 to 548 eV. The edge is where the cross-section first reaches 0.25 Mb, the mean energy is weighted by it, and a peak is a maximum that stands out by 3% of the highest. An initial-state shift is the depth of r²SCAN's 1s level with no hole, less the mean in the perfect cell. For that, the levels of the half of the atoms that lie furthest from the defect are aligned with the perfect cell's. The O is the hydroxyl's, or at a vacancy the one within 4 Å whose level the vacancy changes most, up or down. It's compared with the O at the same site of the perfect film. A film's spectrum would be the mean over all its O. The initial-state shifts aren't corrected for the charged defect's periodic images or background. In, Ga and Zn count as bonded to O within 2.65, 2.35 and 2.5 Å, and to H within 2.45, 2.2 and 2.25, and H to O within 1.3.", "film's_making": "The film is modelled by 8 cubic, periodic and stoichiometric cells of 174 atoms, with no surface and no hydrogen of their own. A learned potential cooled each from a melt, at 10 K/ps from 1,900 to 700 K, at no pressure. r²SCAN relaxed the cells to zero pressure, though a cube keeps a shear stress of about 1 GPa, and aged them: it put a vacancy (neutral, and +2) or a proton at each O, or a hydride beside each metal atom, relaxed, undid that and relaxed again, and kept any form that was over 0.04 eV lower with no O–O or metal–metal bond. A wider search can still find lower ones. A sputtered or ALD film isn't made so, and its structure may differ.", "known_errors": "At three sites in r²SCAN with a whole hole, a 3×3×3 mesh in place of the four k-points changed the cross-section by 1% on average, and moved the edge and peaks by at most 0.1 eV, though a faint peak can come or go. No larger cell was tried, and no second code has repeated a spectrum.", "lab_check": "Six measured peaks of crystalline β-Ga₂O₃, In₂O₃ and Mg(OH)₂ were compared with our nearest ones. On the scale that we had fixed beforehand, from the highest peaks of ZnO and MgO, r²SCAN's with a whole hole were 1.0 eV off on average, or 30% of the peaks' spacing, which misses our bar of 15%. That matched different peaks of MgO, so after seeing the spectra we set the scale here on ZnO alone. On it the miss is 0.5 eV (15%) with a whole hole in either functional, which is no fresh test. Half a hole does as well on the oxides, but gives no separate first peak in the hydroxide. The heights weren't checked, and we found no measured spectrum of a film like these or of a defect.", "series": "O K edges: oxygen vacancies in amorphous In–Ga–Zn oxide (In:Ga:Zn = 2:3:1)", "cell": {"name": "cell 5, site 104", "atoms_with_no_defect": "In24 Ga36 Zn12 O102", "side_Å": 12.95, "film's_density_g/cm³": 5.81}, "charge": "+2", "metals_about_the_vacant_site_in_the_perfect_film": "In2Ga2", "atoms_within_4_Å_of_the_defect_or_described_below,_by_their_numbers_in_this_cell,_xyz_in_Å": "the vacant site: 0.00 0.00 0.00; Ga 48: 2.31 0.31 -0.42; In 6: -1.92 1.14 -1.02; Ga 45: -0.88 -2.36 -0.48; O 146: -2.31 -0.97 -0.88; O 118: -1.38 -1.96 1.35; In 5: -0.87 1.24 2.43; O 105: -2.53 1.07 1.11; O 137: 0.73 2.34 1.88; O 172: 0.85 -2.97 -0.13; O 87: -0.81 1.03 -2.81; O 96: 2.17 1.88 -1.20; O 140: -0.69 2.96 -0.78; O 131: 2.86 0.37 1.25; O 119: -0.34 -2.17 -2.31; O 169: 0.37 -0.20 3.25; O 108: 2.77 -1.13 -1.38; In 7: 0.68 2.54 -2.45; Ga 32: 2.15 0.13 2.97; In 12: -3.34 -1.33 1.04; Zn 65: 0.42 3.74 0.65; In 1: 1.67 -2.91 -2.11", "about_this_form": ["The perfect film here is a lower form of the cell, to which the search for this defect led."], "O": "atom 96", "is": "the most changed O within 4 Å", "neighbours_(and_how_many_O_each_metal_has)": "Ga at 1.76 Å (3 O), In at 2.06 Å (6 O), Zn at 2.17 Å (5 O)", "from_the_defect_Å": 3.11, "in_the_perfect_film": "Ga at 1.84 Å (4 O), In at 2.06 Å (6 O), Zn at 2.07 Å (5 O)", "moved_from_there_Å": 0.05, "initial-state_shift_in_r²SCAN_eV": 0.16, "of_which_the_change_from_the_perfect_film_eV": 0.64, "absorption_in_the_perfect_film": {"cross-section_in_Mb_at_every_0.5_eV_from_528_eV": {"r²SCAN, whole hole": "0.00 0.00 0.00 0.00 0.01 0.03 0.08 0.17 0.30 0.53 0.75 0.91 0.99 0.93 0.76 0.68 0.67 0.76 0.86 0.88 0.83 0.67 0.51 0.43 0.42 0.42 0.39 0.36 0.35 0.38 0.41 0.42 0.43 0.45 0.45 0.42 0.43 0.47 0.50 0.46 0.44", "r²SCAN, half a hole": "0.00 0.00 0.00 0.00 0.02 0.05 0.09 0.17 0.32 0.52 0.68 0.82 0.95 0.94 0.84 0.75 0.80 0.92 1.01 1.05 1.01 0.86 0.69 0.61 0.57 0.54 0.50 0.46 0.46 0.47 0.46 0.48 0.51 0.51 0.49 0.48 0.53 0.57 0.56 0.53 0.49", "LAK, whole hole": "0.00 0.00 0.00 0.00 0.01 0.03 0.08 0.17 0.31 0.55 0.77 0.91 0.98 0.90 0.74 0.67 0.67 0.75 0.84 0.84 0.78 0.63 0.48 0.41 0.40 0.40 0.37 0.34 0.33 0.36 0.39 0.41 0.43 0.45 0.44 0.42 0.42 0.47 0.50 0.46 0.43"}, "peaks_in_eV_(and_Mb)": {"r²SCAN, whole hole": "534.1 (1.00), 537.3 (0.88), 544.6 (0.46), 546.9 (0.50)", "r²SCAN, half a hole": "534.2 (0.97), 537.5 (1.05), 544.3 (0.51), 546.5 (0.57)", "LAK, whole hole": "534.0 (0.98), 537.2 (0.85), 544.6 (0.45), 546.9 (0.50)"}, "edge_eV": {"r²SCAN, whole hole": 531.83, "r²SCAN, half a hole": 531.8, "LAK, whole hole": 531.83}, "mean_energy_eV": {"r²SCAN, whole hole": 538.76, "r²SCAN, half a hole": 539.01, "LAK, whole hole": 538.73}}, "absorption_with_the_defect": {"cross-section_in_Mb_at_every_0.5_eV_from_528_eV": {"r²SCAN, whole hole": "0.00 0.00 0.00 0.00 0.06 0.28 0.40 0.33 0.33 0.48 0.63 0.68 0.73 0.73 0.71 0.73 0.74 0.67 0.67 0.80 0.83 0.70 0.55 0.47 0.45 0.43 0.40 0.40 0.40 0.41 0.41 0.41 0.40 0.39 0.42 0.45 0.42 0.39 0.41 0.46 0.47", "r²SCAN, half a hole": "0.00 0.00 0.00 0.01 0.07 0.23 0.39 0.43 0.45 0.49 0.52 0.62 0.77 0.82 0.79 0.80 0.82 0.78 0.81 0.93 0.96 0.85 0.71 0.63 0.59 0.54 0.50 0.51 0.52 0.52 0.49 0.45 0.43 0.46 0.50 0.49 0.45 0.45 0.50 0.52 0.52", "LAK, whole hole": "0.00 0.00 0.00 0.02 0.16 0.38 0.32 0.24 0.29 0.46 0.61 0.68 0.75 0.75 0.72 0.74 0.75 0.66 0.67 0.77 0.77 0.64 0.50 0.43 0.42 0.41 0.39 0.38 0.39 0.40 0.39 0.39 0.38 0.38 0.41 0.44 0.41 0.38 0.42 0.47 0.47"}, "peaks_in_eV_(and_Mb)": {"r²SCAN, whole hole": "530.9 (0.40), 534.2 (0.74), 535.8 (0.74), 537.8 (0.84), 545.5 (0.45)", "r²SCAN, half a hole": "534.4 (0.82), 535.9 (0.82), 537.8 (0.97), 545.2 (0.51)", "LAK, whole hole": "530.6 (0.40), 534.2 (0.76), 535.8 (0.76), 537.7 (0.79), 545.5 (0.44)"}, "edge_eV": {"r²SCAN, whole hole": 530.45, "r²SCAN, half a hole": 530.55, "LAK, whole hole": 530.18}, "mean_energy_eV": {"r²SCAN, whole hole": 538.6, "r²SCAN, half a hole": 538.79, "LAK, whole hole": 538.56}}, "change_from_the_perfect_film_eV": {"edge": {"r²SCAN, whole hole": -1.39, "r²SCAN, half a hole": -1.24, "LAK, whole hole": -1.65}, "mean energy": {"r²SCAN, whole hole": -0.16, "r²SCAN, half a hole": -0.22, "LAK, whole hole": -0.18}}, "run_times": ["r²SCAN ground state, with core levels and field gradients, in VASP, 2 runs (173 to 174 atoms): 563 to 653 s each on 16 vCPUs (AMD EPYC).", "r²SCAN single point with a core hole, and its absorption at that density, in VASP, 2 runs (173 to 174 atoms): 1,759 to 2,528 s each on 16 vCPUs (AMD EPYC, Intel Xeon).", "r²SCAN single point with half a core hole, and its absorption at that density, in VASP, 2 runs (173 to 174 atoms): 2,790 to 2,839 s each on 16 vCPUs (AMD EPYC).", "LAK single point with a core hole, and its absorption at that density, in VASP, 2 runs (173 to 174 atoms): 2,344 to 3,088 s each on 16 vCPUs (AMD EPYC, Intel Xeon).", "LAK ground state, with core levels and field gradients, in VASP, 2 runs (173 to 174 atoms): 808 to 1,055 s each on 16 vCPUs (AMD EPYC)."]}